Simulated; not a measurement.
{"formula": "RbLaO2", "space_group": "R-3m", "property": "electric field gradients and quadrupole couplings", "method": {"name": "r²SCAN", "program": "dft", "known_error": "In our tests on 74 crystals, 83 quadrupole couplings of various elements lay typically 10% from the measured ones, and within 25% four times in five, though small ones can be far off."}, "notes": ["The gradients are for atoms at rest. Vzz is the tensor's principal value of largest size. A coupling is the size of eQVzz/h, for the isotope's tabulated quadrupole moment Q (Stone, IAEA, INDC(NDS)-0833, 2021).", "The remaining notes are on the crystal's structure and ground state.", "The gap in r²SCAN is typically 20 to 30% too narrow, by our tests."], "structure": {"cell": {"a": 3.738, "c": 19.607}, "sites": [["Rb", "3a", 0, 0, 0], ["La", "3b", 0, 0, 0.5], ["O", "6c", 0, 0, 0.2275]], "relaxed_in": "r²SCAN", "starting_structure": "a measured one from the Crystallography Open Database"}, "values": {"sites": {"Rb": {"Vzz_1e21_V_per_m2": -8.22, "asymmetry": 0.0, "isotope": "87Rb", "quadrupole_coupling_size_MHz": 26.5, "highest_NQR_line_MHz": 13.3}, "La": {"Vzz_1e21_V_per_m2": 19.4, "asymmetry": 0.0, "Vzz_axis": "along c", "isotope": "139La", "quadrupole_coupling_size_MHz": 96.8, "highest_NQR_line_MHz": 20.7}, "O": {"Vzz_1e21_V_per_m2": 1.03, "asymmetry": 0.0, "isotope": "17O", "quadrupole_coupling_size_MHz": 0.639, "highest_NQR_line_MHz": 0.192}}}, "ground_state": {"method": "r²SCAN", "program": "dft", "energy_above_hull_meV_per_atom": 0, "magnetic_order": "none"}, "run_times": {"this_property": ["r²SCAN single point with electric field gradients (4 atoms, 500 k-points): 5 s on 4 vCPUs (AMD EPYC)."]}}